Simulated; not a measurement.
{"formula": "BiSb2", "space_group": "P-3m1", "property": "orbital make-up of the electronic states", "method": {"name": "r²SCAN+rVV10, with Löwdin's projections of the states", "program": "our DFT code", "known_error": "In our tests on 61 crystals, our DFT code and VASP agreed within 0.05 eV on a centre and 1 point on a share nine times in ten, but another choice of orbitals often changes a share by 10 to 60% of itself, and typically moves a centre by 0.1 eV, or by 0.3 for an early metal's d and 0.7 for a metal's p."}, "notes": ["Our DFT code projects the states on free atoms' orbitals, made orthogonal by Löwdin's method, and our own script averages over energy, so counts and shares are approximate.", "A shell's centre is the mean energy of the middle 80% of its filled states, over all its element's atoms, and its marks are the means around their 10% and 90% points. Its count includes its share of the bonds, so a formally empty shell has one too.", "Energies are from the Fermi level, and states are counted down to −17 eV. A shell may have gaps between its marks, so its centre is a mean and needn't be a level. Weight in a distant band can pull a mark far out, and the centre too.", "Densities of states are of both spins, and are converged to about 5%, except beside narrow peaks and in dips. Those at the Fermi level are averaged over about 0.1 eV, so beside a steep edge they take in its tail.", "The rest of the states lies in shells that aren't named, such as most elements' outer s, or in no orbital, as between the atoms.", "These states are calculated without spin–orbit coupling, which would split Bi 6p and Sb 5p."], "caution": "The crystal's structure or ground state is in some doubt; see the notes after the results.", "structure": {"cell": {"a": 4.391, "c": 23.262}, "sites": [["Bi", "2c", 0, 0, 0.1154], ["Bi", "2d", "1/3", "2/3", 0.4447], ["Sb", "2c", 0, 0, 0.3769], ["Sb", "2d", "1/3", "2/3", 0.2183], ["Sb", "2d", "1/3", "2/3", 0.718], ["Sb", "2d", "1/3", "2/3", 0.9526]], "relaxed_in": "r²SCAN+rVV10", "starting_structure": "a calculated one, made by putting other elements into a structure from the Materials Project or the Crystallography Open Database and relaxing it with the learned potential PET-OMat"}, "values": {"filled_shells": {"Bi 6s": {"electrons_per_atom": 1.9, "centre_eV": -11.16, "lower_mark_eV": -12.7, "upper_mark_eV": -6.1}, "Bi 6p": {"electrons_per_atom": 3.1, "centre_eV": -3.09, "lower_mark_eV": -7.8, "upper_mark_eV": -1.1}, "Sb 5s": {"electrons_per_atom": 1.8, "centre_eV": -9.34, "lower_mark_eV": -12.0, "upper_mark_eV": -4.3}, "Sb 5p": {"electrons_per_atom": 3.2, "centre_eV": -3.19, "lower_mark_eV": -7.9, "upper_mark_eV": -1.2}}, "states_at_the_fermi_level_per_eV_per_atom": 0.089, "mean_states_per_eV_per_atom_in_ranges_from_the_fermi_level": {"−1.5 to 0 eV": 0.39, "−0.3 to 0 eV": 0.13, "0 to 0.3 eV": 0.093, "0 to 1.5 eV": 0.53}, "shares_at_the_fermi_level_percent": {"Sb 5p": 48, "Bi 6p": 31, "Sb 5s": 14, "Bi 6s": 4, "the rest": 3}, "states_at_the_fermi_level_per_eV_per_atom_of_its_element": {"Bi 6s": 0.01, "Bi 6p": 0.082, "Sb 5s": 0.019, "Sb 5p": 0.064}}, "ground_state": {"method": "r²SCAN+rVV10", "program": "our DFT code", "energy_above_hull_meV_per_atom": 13, "magnetic_order": "none"}, "notes_on_the_results": {"notes": ["Within 1.5 eV of the Fermi level the density of states, per eV and atom and averaged over about 0.1 eV, is highest (0.74) at +0.90 eV. Within 1.5 eV of the Fermi level it is lowest (0.032) at +0.05 eV.", "The remaining notes are on the crystal's structure and ground state.", "Another structure of this formula, one built by analogy with a form of Y₃Bi₂Sb, in space group Cm, lies 5 meV per atom below the crystal."]}, "run_times": {"this_property": ["Our DFT code, r²SCAN+rVV10 single point with density of states (12 atoms, 243 k-points, 867-point k-mesh for the density of states): 40 s on 16 vCPUs (Intel Xeon)."]}}